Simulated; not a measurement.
{"formula": "HfV5Mo6", "space_group": "Immm", "property": "plasma frequency and Fermi velocity", "method": {"name": "r²SCAN", "program": "The DFT code and BoltzTraP2 26.3.1", "known_error": "In our tests on 28 metals, its plasma frequencies missed the measured ones by 13% in the median and were mostly too high, most of all in the magnets Fe and FeSn, at 1.7 and 2.6 times the measured."}, "notes": ["BoltzTraP2 interpolated the bands from 4063 irreducible k-points. The sums over the Fermi surface are at 300 K, without spin–orbit coupling. The plasma frequency is Drude's, unscreened. All electrons are taken to have one mean free path λ, which isn't calculated. Correlations that make electrons heavier are left out."], "structure": {"cell": {"a": 4.398, "b": 6.212, "c": 13.086}, "sites": [["Hf", "2a", 0, 0, 0], ["V", "2d", 0.5, 0, 0.5], ["V", "4i", 0, 0, 0.3328], ["V", "4j", 0.5, 0, 0.1687], ["Mo", "4h", 0, 0.2386, 0.5], ["Mo", "8l", 0, 0.2557, 0.1714]], "relaxed_in": "r²SCAN", "starting_structure": "a calculated one from the Alexandria database"}, "values": {"plasma_frequency_eV": 6.44, "rms_fermi_velocity_1e5_m_per_s": 5.35, "resistivity_times_mean_free_path_1e-16_ohm_m2": 6.99, "lowest_plasma_frequency_eV": 5.46, "highest_plasma_frequency_eV": 7.39, "resistivity_times_mean_free_path_along_best_axis_1e-16_ohm_m2": 5.55, "resistivity_times_mean_free_path_along_worst_axis_1e-16_ohm_m2": 9.22}, "ground_state": {"method": "r²SCAN", "program": "dft", "energy_above_hull_meV_per_atom": 86, "magnetic_order": "none"}, "notes_on_the_results": {"notes": ["The plasma frequency is 7.39 eV along b, 6.32 along c and 5.46 along a, with a root mean square of 6.44. On their own k-mesh, these sums have 0.83 states per eV and atom at the Fermi level.", "The resistivity times λ is 5.55 × 10⁻¹⁶ Ω m² along b, 7.12 along c and 9.22 along a, with a harmonic mean of 6.99."]}, "run_times": {"this_property": ["r²SCAN single point with band energies, 13 runs (12 atoms, 243 k-points): from 11 s (bands at 77 k-points) to 53 s (bands at 1,016 k-points) on 16 vCPUs, summing to 5.2 min.", "BoltzTraP2, band interpolation and Boltzmann transport, 4 runs (12 atoms, 14 bands): from 7 s (77 irreducible k-points) to 15 s (1,331 irreducible k-points) on 4 vCPUs (Intel Xeon), summing to 42 s.", "BoltzTraP2, band interpolation and Boltzmann transport (12 atoms, 14 bands, 4,063 irreducible k-points): 72 s on 32 vCPUs (AMD EPYC).", "Together these used 2.1 vCPU-hours."]}}